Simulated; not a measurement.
{"formula": "Ba3Ta2O7", "space_group": "I4/mmm", "property": "optical response and colour of a metal", "method": {"name": "r²SCAN", "program": "dft", "known_error": "In our tests on 21 metals, its reflectance near 633 nm missed the measured one by 4 percentage points in the median, but by 19 to 28 in copper, TiN and AuAl₂, and in an earlier test by 38 in VN."}, "notes": ["The spectrum is that of independent particles, without local fields or spin–orbit coupling. The free electrons' damping isn't calculated, but taken as 0.1 eV. The transitions between bands are smeared by 0.1 eV, and their lifetimes, which would smooth peaks and dips, are left out.", "A reflectance is a flat surface's at normal incidence, and the colour is that of its mirror reflection in daylight. They and ε are means over polarisations. The film is free-standing and has that mean ε, and the sunlight is AM1.5G. The sphere is far smaller than the wavelength, and a value for a range is a mean over photon energy. The dip is the lowest clear local minimum from 390 to 750 nm, and its place is only rough.", "The lowest plasmon is taken as the first energy at which ε₁ rises through zero with an ε₂ under 2, or under 5 if that zero is sharp. The strongest peak of energy loss can lie far higher."], "structure": {"cell": {"a": 4.082, "c": 21.663}, "sites": [["Ba", "2a", 0, 0, 0], ["Ba", "4e", 0, 0, 0.1864], ["Ta", "4e", 0, 0, 0.4051], ["O", "2b", 0, 0, 0.5], ["O", "4e", 0, 0, 0.3102], ["O", "8g", 0, 0.5, 0.0948]], "relaxed_in": "r²SCAN", "starting_structure": "a calculated one from the Alexandria database"}, "values": {"unscreened_plasma_energy_of_free_electrons_eV": 3.41, "least_unscreened_plasma_energy_over_polarisations_eV": 1.36, "polarisation_of_plasmon_and_onset": "across c", "lowest_plasmon_eV": 2.01, "interband_onset_eV": null, "width_of_clear_window_above_plasmon_eV": 0.38, "reflectance_percent": {"450 nm": 3, "550 nm": 3, "633 nm": 56, "650 nm": 67}, "permittivity_at_633_nm": {"ε1": -0.49, "ε2": 0.34}, "dip_in_reflectance": {"wavelength_nm": 550, "reflectance_percent": 3}, "interband_ε2": {"0.5 eV": 11, "0.75 eV": 5.4, "1 eV": 15, "1.25 eV": 6.9, "1.5 eV": 1.6, "2 eV": 0.2, "3 eV": 0.16, "5 eV": 1.2}, "plasmonic_quality_−ε1/ε2_at_633_nm": 1.5, "colour_CIELAB": {"L*": 36, "a*": 54, "b*": 23, "C*": 58}, "sunlight_absorbed_by_an_opaque_piece_percent": 48, "daylight_through_a_10_nm_film_percent": 93, "width_of_hyperbolic_range_eV": 0.21, "absorption_of_a_small_sphere_in_water_um2_per_um3": {"400 to 700 nm": 7.6, "700 to 1350 nm": 44}, "mean_interband_ε2_from_800_to_2500_nm": 7.7}, "ground_state": {"method": "r²SCAN", "program": "dft", "energy_above_hull_meV_per_atom": 44, "magnetic_order": "none"}, "notes_on_the_results": {"notes": ["The free electrons' plasma energy is 3.41 eV (4.1 across c and 1.4 along c). The plasmon is given for light polarised across c, where the crystal conducts best. With the transitions between bands, the lowest plasmon lies at 2.01 eV, where that polarisation's ε₁ rises through zero and ε₂, with the free electrons' part, is 0.44. By axis, the lowest plasmons are: 2.01 eV across c and 2.06 eV (a zero at 0.20 eV is too damped) along c.", "Up to 8 eV, the mean ε₂ of the transitions between bands has local peaks of 15 at 1.0 eV, 0.96 at 2.5 eV, 0.97 at 4.2 eV and 4.8 at 6.4 eV. For light polarised across c, the ε₂ of the transitions between bands is already over 1 at 0.3 eV, the lowest energy that is looked at, so no onset is given. But it falls under 1 higher up. Counting only energies below 5 eV, it stays there longest from 2.64 eV, and that stretch ends at 4.78 eV. It stays under 1 from the plasmon up to 2.38 eV, which is a clear window of 0.38 eV.", "At 633 nm, by axis, ε is −0.36 + 0.44i across c and −0.76 + 0.13i along c. Depending on the polarisation, it reflects 42% across c and 85% along c, a contrast of 43 points.", "Between 0.5 and 5 eV, a small sphere of it in water absorbs with its most prominent peak at 1.74 eV, where its cross-section for each volume is 371 μm² per μm³ and ε is −3.6 + 0.16i for the polarisation that absorbs most. The sphere's plasmon needs ε₁ near −3.5 and a small ε₂.", "From 0.68 eV to 0.89 eV the crystal is hyperbolic: ε₁ is negative for one polarisation and positive for another, and in both larger in size than ε₂. The loss matters least at 0.80 eV, where ε is −22 + 7.4i across c and 19 + 10i along c. Its lower end is set by the positive ε₁, and just beyond it ε is 7.9 + 8.4i along c. Its upper end is set by the positive ε₁, and just beyond it ε is 24 + 24i along c."]}, "run_times": {"this_property": ["r²SCAN single point with independent-particle optics (12 atoms, 324 k-points, 81 empty bands): 13 min on 4 vCPUs (AMD EPYC)."]}}